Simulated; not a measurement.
{"formula": "CaPdTe", "space_group": "P6_3/mmc", "property": "Bader charges", "method": {"name": "r²SCAN, with Bader's analysis of the density", "program": "our DFT code", "known_error": "In our tests on over 100 crystals, our DFT code's and VASP's mean charges of an element differed by 0.01 e in the median, and by about 0.3 e at most, in perchlorates, where our DFT code's match a calculation with all the electrons."}, "notes": ["A Bader charge is not an oxidation state: in a salt it's usually smaller, and in an alloy it also counts how the atoms share the space.", "Our own script averages the atoms' charges, and gives any maximum of the density on a bond between two like atoms of a non-metal or metalloid to those atoms.", "Electrons between the atoms, as in an electride, count as an atom's unless the density has a maximum there.", "The values leave out spin–orbit coupling."], "caution": "The crystal's structure or ground state is in some doubt; see the notes after the results.", "structure": {"cell": {"a": 4.58, "c": 7.959}, "sites": [["Ca", "2a", 0, 0, 0], ["Pd", "2c", "1/3", "2/3", 0.25], ["Te", "2d", "1/3", "2/3", 0.75]], "relaxed_in": "r²SCAN", "starting_structure": "a calculated one, made by putting other elements into a structure from the Materials Project or the Crystallography Open Database and relaxing it with the learned potential PET-OMat"}, "values": {"mean_charges_e": {"Ca": 1.46, "Pd": -0.66, "Te": -0.8}, "mean_basin_volumes_Å3": {"Ca": 14.3, "Pd": 24.7, "Te": 33.3}}, "ground_state": {"method": "r²SCAN", "program": "our DFT code", "energy_above_hull_meV_per_atom": 79, "magnetic_order": "none"}, "notes_on_the_results": {"notes": ["The remaining notes are on the crystal's structure and ground state.", "The ground state's bands, in r²SCAN, touch or overlap only slightly, and that functional can close a real gap."]}, "run_times": {"this_property": ["Our DFT code, r²SCAN single point with Bader charges (6 atoms, 847 k-points): 13 s on 4 vCPUs (AMD EPYC)."]}}